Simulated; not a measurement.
{"material": "amorphous Sr₀.₉Nb₀.₁O₁.₁₅ on GaP", "family": "amorphous insulators on silicon, germanium and other cubic channels", "design": {"channel": "GaP", "host": "Sr", "guest": "Nb", "share": 0.1, "nitrogen": 0}, "what": "one cell of amorphous Sr₀.₉Nb₀.₁O₁.₁₅", "formula": "Nb4Sr40O50", "method": "Quenched from the melt with the learned potential PET-MAD, which also gave the vibrations, and relaxed with its cell in r²SCAN (our DFT code). The gap with vibrations is from one snapshot, so its difference from the gap at rest is noisy. A gap is at Γ. It passes over one filled level for every 20 anions, and up to as many empty ones that are spread over fewer than ten atoms. Our DFT code is version 0.2.0, and VASP is version 6.6.1, in our patched build r10. PET-MAD gives forces in two ways, as the gradient of its energy and by a quicker direct prediction, which needn't agree with it. This cell was quenched with the gradient, and the glasses in the method's own check against measurements with the direct forces. The optical permittivity is from r²SCAN in VASP.", "check_against_measurements": {"summary": "This method failed its check, against internal photoemission from one group on 12 channels and photoemission from seven groups on silicon. Between channels, a change in the insulator's conduction edge over the channel's valence edge was 0.68 eV off (root mean square), where 0.5 was allowed and predicting no change gives 0.70. A change of insulator was 0.69 eV off for electrons, against 0.64, and 0.87 for holes, against 0.92. Without silica, both were about twice as far off as predicting no change. Against internal photoemission, the conduction edges of insulators other than silica lay 0.5 eV too low on silicon, on average, and 0.5 eV too high on germanium. Barriers for holes were 0.7 eV too high on average, and Al₂O₃'s and HfO₂'s on silicon 0.9 to 2.3 eV too high. Nine of the alloy channels weren't compared, SiGe among them. The channel's gap, which the barrier for electrons subtracts, is unchecked, as are the density, the permittivity and the bonds.", "properties": {}}, "caveats": ["By our own rule, a cell is partly crystallised if its cations' strongest Bragg peak is over half a perfect crystal's. Glassy ones have 0.15 to 0.4 of it, and some lie between.", "The hybrid's gaps of these glasses can miss those of real films by about 2 eV either way. Silica's is 9.9 eV against a measured 8.9 (Afanas'ev and Stesmans, 2000)."], "quench_ps": 13.8, "partly_crystallised": false, "density_g_cm3": 4.315, "optical_permittivity_zz": 3.351, "gap_ev": {"r2scan": 2.834, "hse06": 3.762, "dielectric_dependent_pbe0": 4.893, "dielectric_dependent_pbe0_with_vibrations": 4.601}, "cations": {"Nb": {"anions_around": 5.0, "median_bond_angstrom": 1.91}, "Sr": {"anions_around": 5.175, "median_bond_angstrom": 2.488}}, "largest_force_left_ev_angstrom": 0.034, "structure_from_learned_potential": {"lattice_angstrom": [[12.348, 0.0, 0.0], [0.0, 12.348, 0.0], [0.0, 0.0, 12.348]], "sites_fractional": [["O", 0.0099, 0.9894, 0.1704], ["Nb", 0.2366, 0.7222, 0.6343], ["Sr", 0.7735, 0.8925, 0.8599], ["Sr", 0.7965, 0.5633, 0.6855], ["Sr", 0.7402, 0.1617, 0.8999], ["Sr", 0.8416, 0.8852, 0.1603], ["O", 0.9713, 0.875, 0.859], ["O", 0.9015, 0.5674, 0.8594], ["Sr", 0.1911, 0.243, 0.9514], ["O", 0.4319, 0.0422, 0.1159], ["Sr", 0.4489, 0.1292, 0.8772], ["Sr", 0.2513, 0.9712, 0.1238], ["Sr", 0.4381, 0.2332, 0.6142], ["O", 0.412, 0.4102, 0.5375], ["O", 0.8414, 0.667, 0.5323], ["Sr", 0.6641, 0.2863, 0.4074], ["O", 0.1885, 0.8781, 0.6389], ["Sr", 0.5918, 0.0121, 0.669], ["Sr", 0.3265, 0.9675, 0.5279], ["O", 0.0595, 0.278, 0.0897], ["O", 0.2819, 0.2653, 0.2441], ["O", 0.6393, 0.1675, 0.5595], ["O", 0.8578, 0.1939, 0.7241], ["Sr", 0.9904, 0.863, 0.6656], ["Sr", 0.4547, 0.0752, 0.3165], ["O", 0.3126, 0.5224, 0.281], ["Sr", 0.0079, 0.0213, 0.9727], ["Sr", 0.7681, 0.8325, 0.4957], ["Sr", 0.4214, 0.3663, 0.3492], ["O", 0.353, 0.1544, 0.4644], ["O", 0.5866, 0.469, 0.3085], ["Sr", 0.9538, 0.395, 0.97], ["O", 0.808, 0.2839, 0.0277], ["Sr", 0.7528, 0.6053, 0.007], ["Sr", 0.7287, 0.5605, 0.3954], ["O", 0.0862, 0.3467, 0.8336], ["Sr", 0.8539, 0.0947, 0.5458], ["O", 0.3811, 0.77, 0.6792], ["O", 0.8074, 0.0111, 0.0207], ["Sr", 0.7086, 0.3051, 0.676], ["Sr", 0.2364, 0.4807, 0.4967], ["O", 0.051, 0.5499, 0.0895], ["O", 0.5884, 0.6975, 0.4531], ["O", 0.2442, 0.9683, 0.3321], ["Sr", 0.1074, 0.5213, 0.7587], ["Sr", 0.484, 0.5674, 0.1717], ["O", 0.9023, 0.7139, 0.1017], ["O", 0.9318, 0.9266, 0.4827], ["O", 0.2261, 0.7628, 0.0998], ["Sr", 0.2762, 0.9358, 0.8025], ["Sr", 0.0312, 0.2676, 0.6701], ["Sr", 0.2509, 0.7035, 0.288], ["O", 0.0241, 0.7216, 0.2954], ["Sr", 0.5062, 0.4266, 0.8873], ["Sr", 0.6975, 0.3653, 0.1673], ["O", 0.6752, 0.8459, 0.2846], ["O", 0.4485, 0.7555, 0.2533], ["O", 0.0364, 0.5053, 0.3153], ["O", 0.0841, 0.6908, 0.6621], ["O", 0.3913, 0.8392, 0.9439], ["O", 0.8215, 0.2667, 0.3076], ["O", 0.024, 0.1951, 0.4866], ["O", 0.0607, 0.4485, 0.5789], ["Nb", 0.9674, 0.6061, 0.2039], ["Sr", 0.4224, 0.2346, 0.1201], ["O", 0.6609, 0.7654, 0.9594], ["Sr", 0.0184, 0.6297, 0.4827], ["Nb", 0.5486, 0.8029, 0.3545], ["Sr", 0.1659, 0.4128, 0.1902], ["O", 0.5498, 0.2345, 0.2618], ["Sr", 0.9409, 0.3625, 0.4245], ["O", 0.8298, 0.5409, 0.2174], ["O", 0.3959, 0.6067, 0.9793], ["O", 0.5052, 0.9198, 0.4393], ["Sr", 0.015, 0.707, 0.9421], ["O", 0.2025, 0.0463, 0.9448], ["O", 0.5738, 0.2571, 0.8032], ["Sr", 0.0568, 0.9119, 0.3412], ["O", 0.3938, 0.0567, 0.7031], ["O", 0.2047, 0.7112, 0.8631], ["O", 0.2341, 0.6956, 0.4842], ["Sr", 0.4781, 0.5809, 0.594], ["O", 0.2773, 0.5744, 0.6674], ["Nb", 0.3015, 0.7226, 0.9763], ["O", 0.3738, 0.2988, 0.9488], ["O", 0.6037, 0.4839, 0.0432], ["Sr", 0.909, 0.1781, 0.1621], ["O", 0.6029, 0.0062, 0.8688], ["O", 0.7712, 0.4205, 0.5293], ["Sr", 0.186, 0.1589, 0.3713], ["O", 0.7635, 0.9203, 0.6629], ["Sr", 0.5264, 0.7183, 0.833], ["Sr", 0.5659, 0.922, 0.0396], ["O", 0.6008, 0.5622, 0.7431]]}, "structure_after_r2scan": {"lattice_angstrom": [[12.27, -0.519, 0.397], [-0.519, 12.489, 0.461], [0.397, 0.461, 11.796]], "sites_fractional": [["O", 0.9657, 0.9833, 0.15], ["Nb", 0.234, 0.7134, 0.657], ["Sr", 0.7684, 0.947, 0.7993], ["Sr", 0.7919, 0.5437, 0.6861], ["Sr", 0.7741, 0.1814, 0.9369], ["Sr", 0.817, 0.8456, 0.1216], ["O", 0.9373, 0.8654, 0.8427], ["O", 0.8928, 0.5261, 0.8607], ["Sr", 0.221, 0.2316, 0.9764], ["O", 0.4597, 0.0714, 0.0702], ["Sr", 0.4848, 0.115, 0.8504], ["Sr", 0.2824, 0.9692, 0.1004], ["Sr", 0.4104, 0.2355, 0.6198], ["O", 0.4334, 0.4278, 0.5578], ["O", 0.8584, 0.6839, 0.5565], ["Sr", 0.6668, 0.2773, 0.4222], ["O", 0.187, 0.8631, 0.6465], ["Sr", 0.5562, 0.9823, 0.6168], ["Sr", 0.2857, 0.9949, 0.5083], ["O", 0.0522, 0.3018, 0.2137], ["O", 0.3107, 0.2885, 0.1635], ["O", 0.5924, 0.1776, 0.5927], ["O", 0.8757, 0.1415, 0.7469], ["Sr", 0.9886, 0.8358, 0.6446], ["Sr", 0.4457, 0.0998, 0.287], ["O", 0.3166, 0.5084, 0.3239], ["Sr", 0.9953, 0.0159, 0.9471], ["Sr", 0.7983, 0.8339, 0.4541], ["Sr", 0.4428, 0.3778, 0.3505], ["O", 0.3529, 0.192, 0.4352], ["O", 0.6081, 0.4995, 0.2926], ["Sr", 0.9735, 0.395, 0.0363], ["O", 0.8263, 0.2733, 0.0866], ["Sr", 0.7223, 0.602, 0.9502], ["Sr", 0.7437, 0.5734, 0.396], ["O", 0.0766, 0.3148, 0.8857], ["Sr", 0.9004, 0.0822, 0.5304], ["O", 0.3819, 0.7689, 0.6864], ["O", 0.7649, 0.9958, 0.9978], ["Sr", 0.7405, 0.2611, 0.6714], ["Sr", 0.2508, 0.4717, 0.5236], ["O", 0.0829, 0.5899, 0.068], ["O", 0.5954, 0.7249, 0.4536], ["O", 0.2419, 0.0061, 0.2981], ["Sr", 0.0885, 0.4929, 0.7825], ["Sr", 0.5074, 0.5997, 0.1529], ["O", 0.8805, 0.6708, 0.0769], ["O", 0.9763, 0.9285, 0.4602], ["O", 0.1724, 0.7829, 0.1413], ["Sr", 0.2745, 0.9231, 0.8097], ["Sr", 0.0485, 0.2485, 0.6928], ["Sr", 0.2665, 0.6836, 0.3004], ["O", 0.9207, 0.7236, 0.2911], ["Sr", 0.5241, 0.4168, 0.8356], ["Sr", 0.7031, 0.3938, 0.1626], ["O", 0.6721, 0.8863, 0.2699], ["O", 0.4541, 0.7723, 0.2509], ["O", 0.0804, 0.5733, 0.3047], ["O", 0.0749, 0.67, 0.6884], ["O", 0.3511, 0.822, 0.9848], ["O", 0.8321, 0.2062, 0.3966], ["O", 0.0667, 0.2104, 0.4981], ["O", 0.0545, 0.4353, 0.5973], ["Nb", 0.97, 0.6159, 0.1978], ["Sr", 0.4806, 0.2726, 0.067], ["O", 0.6178, 0.7366, 0.0197], ["Sr", 0.0235, 0.6122, 0.5008], ["Nb", 0.546, 0.8289, 0.3528], ["Sr", 0.2059, 0.4468, 0.1798], ["O", 0.5684, 0.2577, 0.2502], ["Sr", 0.9681, 0.3555, 0.4037], ["O", 0.8747, 0.4944, 0.2417], ["O", 0.3209, 0.6042, 0.0737], ["O", 0.4797, 0.9381, 0.4244], ["Sr", 0.9935, 0.6934, 0.9012], ["O", 0.1912, 0.0418, 0.9421], ["O", 0.6324, 0.2644, 0.8451], ["Sr", 0.0633, 0.8953, 0.2864], ["O", 0.3764, 0.0481, 0.6812], ["O", 0.1945, 0.7181, 0.8704], ["O", 0.2326, 0.6873, 0.5005], ["Sr", 0.4821, 0.6079, 0.6088], ["O", 0.2716, 0.5683, 0.6964], ["Nb", 0.2368, 0.7105, 0.0212], ["O", 0.3856, 0.2732, 0.8666], ["O", 0.5812, 0.4634, 0.0252], ["Sr", 0.8999, 0.1532, 0.2166], ["O", 0.5662, 0.9386, 0.8308], ["O", 0.7731, 0.4228, 0.5295], ["Sr", 0.187, 0.1907, 0.3256], ["O", 0.75, 0.9428, 0.5982], ["Sr", 0.5026, 0.751, 0.8536], ["Sr", 0.5759, 0.9215, 0.0463], ["O", 0.6087, 0.5978, 0.7641]]}, "run_times": ["r²SCAN and HSE06 on the channel's crystal in our DFT code (8 atoms): 15 s on 16 vCPUs (AMD EPYC).", "melt and quench of the insulator on the channel with PET-MAD, 10 runs (219 atoms): 458 to 4,685 s each on 16 vCPUs (AMD EPYC, Intel Xeon).", "r²SCAN relaxation of the stack in our DFT code, 10 runs (219 atoms): 253 to 476 s each on 16 vCPUs (AMD EPYC, Intel Xeon).", "melt, quench and vibrations of the glass with PET-MAD, on its energy's gradient, 6 runs (94 atoms): 1,931 to 3,470 s each on 4 vCPUs (AMD EPYC, Intel Xeon).", "r²SCAN relaxation of the glass in our DFT code, 6 runs (94 atoms): 88 to 594 s each on 16 vCPUs (AMD EPYC).", "levels of the glass in our DFT code, once with HSE06 and twice with dielectric-dependent PBE0, 6 runs (94 atoms): 203 to 778 s each on 16 vCPUs (AMD EPYC, Intel Xeon)."]}